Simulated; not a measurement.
{"formula": "Zr5GaSn3", "space_group": "P6_3/mcm", "property": "vacancy", "of": {"defect": "Sn vacancy", "ends_as": "Ga on Sn's site beside a vacancy of Ga", "charge": 0}, "method": {"name": "r²SCAN supercell, relaxed in a fixed cell", "program": "dft", "known_error": "In 25 pure metals the vacancy's energy was 0.3 eV from the measured one on average and up to 1.1 eV off; no alloy or metallic compound was checked, and of magnetic compounds only two oxides, whose O vacancies were 0.3 and 0.9 eV too high."}, "notes": ["It is in a supercell of 54 atoms that repeats every 10.5 Å.", "In the compound the chemical potential of Sn is at most its element's, and wherever it is lower, the vacancy costs less by as much.", "The values leave out spin–orbit coupling."], "structure": {"cell": {"a": 8.697, "c": 5.892}, "sites": [["Zr", "4d", "1/3", "2/3", 0], ["Zr", "6g", 0.2647, 0, 0.25], ["Ga", "2b", 0, 0, 0], ["Sn", "6g", 0.6111, 0, 0.25]], "relaxed_in": "r²SCAN", "starting_structure": "a measured one from the Crystallography Open Database"}, "values": {"formation_energy_with_its_atom_put_in_its_element_eV": 2.09, "the_same_with_no_atom_moved_eV": 4.07, "element_as": "grey Sn (space group Fd-3m)", "change_of_net_moment_muB": 0.0}, "ground_state": {"method": "r²SCAN", "program": "dft", "energy_above_hull_meV_per_atom": 0, "magnetic_order": "none"}, "notes_on_the_results": {"notes": ["Relaxing moves the nearest atoms: 9 Zr by 0.06 Å inwards on average; 2 Sn by 0.01 Å outwards on average. One Ga atom moves into the empty site and leaves its own, so the defect is an antisite beside a vacancy of Ga. The distances that shorten by 0.4 Å or more, to under 3.6 Å, are 1 Ga–Zr from 6.56 to 2.94 Å, 2 Ga–Zr from 5.82 to 3.02 Å, 3 Ga–Zr from 5.01 to 3.06 Å, 1 Ga–Sn from 5.52 to 3.50 Å and 1 Ga–Sn from 6.91 to 3.57 Å.", "A learned potential (PET-OMat) gave DFT its first guess, and found no other low minimum by pushing the atoms around this vacancy. The potential also relaxed nearby atoms of other elements into the empty site. Only its lowest result was a further starting structure for DFT, with one Ga moved in from 3.7 Å away. That led to the lowest form. A form with the site still empty could persist behind a barrier, which wasn't calculated. Such a search can miss a still lower form. Also relaxed: the same site from its first guess, 1.92 eV higher (its largest move is Ga's 0.08 Å)."]}, "run_times": {"this_property": ["The learned potential PET-OMat, relaxations of a supercell with a vacancy (53 atoms, 1 defect position): 30 s on 16 vCPUs (AMD EPYC).", "r²SCAN relaxation in a fixed cell, 2 runs (53 atoms, 3×3×3 k-mesh): 1.8 min (4 steps) and 5.0 min (spin-polarised, 2 steps) on 16 vCPUs (Intel Xeon).", "r²SCAN single point, 5 runs: from 28 s (18 atoms, 384 k-points) to 16 min (53 atoms, 128 k-points, spin-polarised) on 16 vCPUs (Intel Xeon), summing to 30 min.", "r²SCAN single point (18 atoms, 81 k-points): 21 s on 4 vCPUs (Intel Xeon).", "r²SCAN relaxation in a fixed cell, 2 runs (3×3×3 k-mesh, 4 steps): 2.7 min (54 atoms) and 3.4 min (53 atoms) on 16 vCPUs (Intel Xeon).", "r²SCAN single point, 3 runs (53 atoms): from 6.5 min (128 k-points) to 9.8 min (3×3×3 k-mesh, spin-polarised) on 16 vCPUs (Intel Xeon), summing to 23 min.", "r²SCAN single point (53 atoms, 3×3×3 k-mesh): 3.0 min on 4 vCPUs (Intel Xeon).", "Together these used 18 vCPU-hours.", "Its runs, timed or not, include those on the perfect crystal, but not any shared ones behind its element's energy.", "Besides those, the learned potential PET-OMat, relaxations with an atom of another element moved into the empty site: 8 min on 16 vCPUs (AMD EPYC), for 64 vacancies at once."]}}